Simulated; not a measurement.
{"compound": "Cu3(C5ClF6N2)3", "formula": "C15Cl3Cu3F18N6", "g_per_mol": 903.2, "ligands_with_charges_guessed_from_their_bond_lengths": {"C5ClF6N2": "FC(F)(F)c1n[n-]c(C(F)(F)F)c1Cl, bound by 2 N to 2 metal atoms"}, "crystal": "The start is a measured structure (at 296 K, Champika V. Hettiarachchi et al., 2013, doi:10.1021/ic402080y; COD 4336870). Some of its sites were disordered, and only one of each was kept. As it's used here, it's in P-1 and is made of molecules, with 2 C15Cl3Cu3F18N6 in a primitive cell.", "method": "Plane-wave PAW DFT in VASP 6.6.1, at 520 eV, without spin–orbit coupling. rev-vdW-DF2 relaxed the crystal, with its cell and in its starting symmetry unless a mode at Γ proved clearly unstable, and the free molecule. r²SCAN-D4, r²SCAN+rVV10 and, in all but the dearest crystals, PBE0-D4 are single points on those structures. The compound is taken to stay this crystal and to evaporate whole: melting, other crystal forms, the loss of a ligand and decomposition weren't calculated, so a value doesn't show that it can be sublimed. Each molecule is in a cube that keeps it over 9 Å from its images, with a dipole correction. The crystal's k-mesh is 2×2×1 for its energies, in a primitive cell of 7.2×13.7×14.4 Å. PBE0's exact exchange is cut off at 7 Å in both phases. No other size of molecule was tried in the vapour. Its vibrations weren't calculated, so it has no vapour pressure, and the crystal's stability is untested.", "known_errors": ["In a check against measurements, rev-vdW-DF2 met our marks for enthalpies and temperatures, but missed our mark for changes between like compounds. They're mostly halides, carbonyls, cyclopentadienyls and β-diketonates, with no amide or alkoxide. Some vibrations, single points and gases' shapes were redone after its first scores.", "On 69 measured crystals the enthalpy's mean error was 13% in rev-vdW-DF2, 13% in r²SCAN-D4, 19% in r²SCAN+rVV10 and 11% in PBE0-D4, with biases of +8%, +3%, +17% and +3%. Part of that is the measurements', as two of one compound differ by 13% on average, in the 39 that have several. In rev-vdW-DF2 the change between 92 like pairs was off by 14 kJ/mol (81% of its mean size), with the right sign in 40 of the 53 changes of 10 kJ/mol or more.", "On 29, the kelvins at which a measured pressure is reached were off by 8%, 12%, 8% and 12%, in that order of methods, and the pressures by a mean 1.0, 1.6, 1.0 and 1.7 powers of ten. For the 16 metal-organics, hypothetical packings included, log10 of the calculated pressure over the measured one averaged +1.2, +1.9, +0.1 and +2.4, and 9 M(acac)3's entropies of sublimation were 12 to 20% too high, which r²SCAN+rVV10's high enthalpies offset.", "Hypothetical packings were off by 24% in 25 enthalpies and 15% in 6 temperatures, in rev-vdW-DF2. The worst temperature, ZrBr4's, was off by -44%.", "A second DFT program, our DFT code, repeated 44 early crystals' static energies on the same structures. It differed by a mean 1.5% in r²SCAN+rVV10, but was always lower in rev-vdW-DF2: by 4 to 7% for compounds with carbon, and by up to 18% for halides.", "In small crystals, 680 eV (six tested) or finer grids (five) moved the static energies by 0.6% at most. Another 3 Å on the least vacuum and the mesh's least repeat (eleven) moved them by up to 0.3%, or 2% in SbI3. A larger cell for the vibrations moved six crystals' entropies by up to 1.6%, and their lowest optical modes by up to 7%, but in 39 whose first cell had forces of over 0.04 eV/Å it moved the entropy by up to 6%, and in 17 of those a low mode by 10 to 58%. ", "For a random 30 early molecules of over 35 atoms, a longer search of the gas's shapes, from another seed, gained at most 0.6 kJ/mol (0.3% of the static energy). "], "spin": {"net_unpaired_electrons": "0", "about": "No other spin of the crystal's own molecule was calculated. The monomer's spin was chosen separately."}, "sublimation": [{"change": "Cu3(C5ClF6N2)3, crystal → Cu3(C5ClF6N2)3, gas", "static_energy_kJ_per_mol": {"rev-vdW-DF2": 170.9, "r²SCAN-D4": 177.6, "r²SCAN+rVV10": 208.7, "PBE0-D4": 163.1, "range": "45.6 kJ/mol, 25% of their mean size"}, "enthalpy_at_298_K_kJ_per_mol_guessed_as_2RT_less": {"rev-vdW-DF2": 165.9, "r²SCAN-D4": 172.6, "r²SCAN+rVV10": 203.8, "PBE0-D4": 158.1, "range": "45.7 kJ/mol, 26% of their mean size"}}, {"change": "1/3 Cu3(C5ClF6N2)3, crystal → CuC5ClF6N2 (the monomer), gas", "static_energy_kJ_per_mol": {"rev-vdW-DF2": 298.7, "r²SCAN-D4": 318.4, "r²SCAN+rVV10": 331.7, "PBE0-D4": 290.2, "range": "41.5 kJ/mol, 13% of their mean size"}, "enthalpy_at_298_K_kJ_per_mol_guessed_as_2RT_less": {"rev-vdW-DF2": 293.7, "r²SCAN-D4": 313.5, "r²SCAN+rVV10": 326.7, "PBE0-D4": 285.3, "range": "41.4 kJ/mol, 14% of their mean size"}}], "parts_of_the_first_static_energy_kJ_per_mol": {"parting_the_rigid_molecules_in_rev-vdW-DF2": 175.7, "their_relaxing_in_the_gas_in_rev-vdW-DF2": -4.8, "the_D4_term_of_r²SCAN-D4": 111.9, "the_D4_term_of_PBE0-D4": 189.5}, "in_rev-vdW-DF2": {"mean_bonds_Å": {"measured": {"Cu–N": 1.866}, "relaxed_crystal": {"Cu–N": 1.856}, "gas": {"Cu–N": 1.853}}, "crystal": {"density_g_per_cm3": 2.399, "short_contacts_between_molecules_Å": {"F···C": 2.96, "Cl···Cl": 3.39, "F···F": 2.76, "Cu···F": 3.07}, "space_group": "P-1", "hall_symbol": "-P 1", "cell_Å_and_degrees": [7.213, 13.653, 14.416, 66.699, 78.318, 74.724], "fractional_sites": "Cu 0.7617 0.2119 0.2617; Cu 0.5446 0.4219 0.3213; Cu 0.9578 0.4177 0.1894; Cl 0.0265 0.1298 0.4658; Cl 0.4535 0.1312 0.0071; Cl 0.7382 0.8290 0.2345; F 0.4206 0.0350 0.2726; F 0.6623 0.9982 0.3602; F 0.3832 0.9557 0.4384; F 0.1330 0.0013 0.0750; F 0.8454 0.0643 0.1406; F 0.0740 0.9660 0.2394; F 0.9205 0.3653 0.4421; F 0.1306 0.3635 0.5339; F 0.1241 0.4764 0.3755; F 0.3621 0.4165 0.1209; F 0.5773 0.3013 0.0622; F 0.3691 0.4280 0.9638; F 0.4568 0.7112 0.4213; F 0.2813 0.7285 0.3061; F 0.3668 0.5680 0.4242; F 0.0587 0.7707 0.0798; F 0.2251 0.6146 0.1720; F 0.0851 0.6230 0.0465; N 0.5205 0.2142 0.3374; N 0.9955 0.2137 0.1793; N 0.4251 0.3048 0.3577; N 0.0871 0.2965 0.1578; N 0.6636 0.5400 0.2808; N 0.8311 0.5412 0.2179; C 0.2245 0.1868 0.4140; C 0.2692 0.1853 0.0782; C 0.7442 0.7015 0.2405; C 0.4021 0.1418 0.3716; C 0.1027 0.1460 0.1316; C 0.2459 0.2897 0.4037; C 0.2536 0.2799 0.0977; C 0.6095 0.6359 0.2958; C 0.8816 0.6383 0.1922; C 0.4665 0.0333 0.3608; C 0.0402 0.0445 0.1460; C 0.1060 0.3733 0.4389; C 0.3897 0.3559 0.0612; C 0.4291 0.6611 0.3613; C 0.0616 0.6623 0.1233"}, "gas": {"Cu3(C5ClF6N2)3": {"search": "The learned potential OrbMol-v2 relaxed 16 shaken starts, with any groups turned, and no other isomer tried. DFT relaxed the shape that it has in the crystal's start, and the potential's lowest. The first ended lower, by 1.0 kJ/mol.", "ligand_atoms_at_bonding_distance": "Cu has 2 N (×3)", "dipole_D": 0.03, "structure_Å": "Cu -0.284 0.948 1.551; Cu -1.134 -1.399 -0.453; Cu 1.440 0.425 -1.101; Cl -4.902 -1.471 3.785; Cl 3.970 4.700 1.642; Cl 0.896 -3.207 -5.426; F -2.086 0.790 5.006; F -2.124 2.248 3.361; F -4.006 1.492 4.209; F 2.419 3.643 4.124; F 0.747 2.230 3.923; F 0.510 4.320 3.283; F -4.119 -3.914 2.022; F -4.661 -2.830 0.194; F -2.666 -3.732 0.382; F 3.194 2.373 -2.319; F 4.136 4.146 -1.425; F 4.947 2.149 -1.013; F -2.096 -3.360 -4.476; F -1.401 -4.573 -2.785; F -2.652 -2.803 -2.424; F 3.531 -1.826 -4.560; F 2.684 0.194 -4.681; F 3.624 -0.490 -2.817; N -1.818 -0.040 1.873; N 1.258 1.925 1.236; N -2.056 -1.157 1.135; N 1.891 1.815 0.038; N -0.215 -1.606 -2.048; N 0.972 -0.969 -2.229; C -3.591 -1.086 2.775; C 2.909 3.448 1.199; C 0.673 -2.355 -3.973; C -2.743 0.025 2.860; C 1.867 2.898 1.954; C -3.116 -1.807 1.673; C 2.883 2.736 -0.006; C -0.418 -2.437 -3.098; C 1.528 -1.418 -3.380; C -2.743 1.135 3.859; C 1.390 3.275 3.319; C -3.642 -3.069 1.072; C 3.789 2.855 -1.188; C -1.638 -3.293 -3.199; C 2.839 -0.890 -3.863"}, "CuC5ClF6N2 (the monomer)": {"search": "The learned potential OrbMol-v2 relaxed 24 shaken starts, with its groups turned and its ligands swung about the metal. DFT relaxed the shape that it has in the crystal's start, and the potential's lowest. They ended within 0.3 kJ/mol.", "net_unpaired_electrons": 0, "ligand_atoms_at_bonding_distance": "Cu has 1 N", "dipole_D": 6.82, "structure_Å": "Cu -1.376 -1.496 2.122; Cl 1.966 0.925 -1.695; F -1.090 1.603 -3.068; F -2.567 2.215 -1.560; F -0.596 3.187 -1.632; F 2.717 -0.533 1.326; F 1.250 -2.082 1.866; F 2.225 -2.112 -0.107; N -1.482 0.374 0.097; N -0.694 -0.482 0.769; C 0.621 0.483 -0.746; C -0.701 0.964 -0.822; C 0.587 -0.446 0.290; C -1.247 1.986 -1.761; C 1.689 -1.280 0.830"}}}, "run_times": ["r²SCAN single point on a molecule, to choose its spin, in VASP, 3 runs (15 to 45 atoms): 66 to 255 s each on 16 vCPUs (AMD EPYC).", "rev-vdW-DF2 relaxation of a crystal and its cell in VASP (90 atoms): 2,893 s on 16 vCPUs (Intel Xeon).", "single points on a crystal, up to r²SCAN+rVV10, in VASP (90 atoms): 975 s on 16 vCPUs (AMD EPYC).", "single points on a crystal, up to PBE0, in VASP (90 atoms): 9,460 s on 32 vCPUs (AMD EPYC).", "rev-vdW-DF2 single point on a molecule in its crystal's shape, in VASP (45 atoms): 334 s on 16 vCPUs (AMD EPYC).", "a search of a molecule's shapes, with the learned potential OrbMol-v2, 3 runs (15 to 45 atoms): 31 to 93 s each on 8 vCPUs (AMD EPYC).", "rev-vdW-DF2 relaxation of a molecule in VASP, 4 runs (15 to 45 atoms): 666 to 7,867 s each on 16 vCPUs (AMD EPYC, Intel Xeon).", "single points on a molecule, up to r²SCAN+rVV10, in VASP, 2 runs (15 to 45 atoms): 396 to 1,209 s each on 16 vCPUs (AMD EPYC, Intel Xeon).", "single points on a molecule, up to PBE0, in VASP, 2 runs (15 to 45 atoms): 202 to 1,130 s each on 16 vCPUs (AMD EPYC)."]}